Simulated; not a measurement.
{"formula": "Ba10N5ClF4", "space_group": "R-3m", "property": "relaxed structure and formation energy", "method": {"name": "r²SCAN", "program": "dft", "known_error": "On compounds other than oxides and halides in our tests, it missed measured formation enthalpies by 0.06 eV per atom and volumes by 1.6% on average. Its competing phases and elements may have used any of our builds. Put on one zero, their energies agreed within 0.13 meV per atom in nine of ten, but about one magnetic run in fifty ended in another state."}, "notes": ["A learned potential took the relaxation's first steps, and DFT finished it. No distortion of lower symmetry was looked for, except any that an order of spins or orbitals brings, so the crystal may be unstable against one.", "The hull is built from a list of measured and predicted phases of these elements, in the same method. Most of those were relaxed by a learned potential and then loosely by DFT, which in a few left the potential's cell as it was.", "A label such as Ba1 counts that element's sites, in the structure's order.", "The formation energy is relative to bcc Ba, N₂ molecules, Cl₂ molecules and F₂ molecules.", "Our list of phases has no other structure of this formula, so none was compared.", "The gap in r²SCAN is typically 20 to 30% too narrow, by our tests."], "values": {"formation_energy_eV_per_atom": -1.889, "energy_above_hull_meV_per_atom": 1, "cohesive_energy_eV_per_atom": 4.35, "band_gap_eV": 1.19, "gap_is_direct": true, "least_direct_gap_eV": 1.19, "density_g_per_cm3": 5.41, "volume_Å3_per_atom": 23.86, "magnetic_order": "none", "dimensions_of_bonding": 3, "is_polar": false, "nearest_neighbours_Å": {"Ba–N": 2.76, "Ba–F": 2.94, "Ba–Cl": 3.32}, "neighbours": {"Ba1, Ba3, Ba4 and Ba5": "3 N at 2.76 Å and 3 F at 2.94 Å [BaN₃F₃ octahedron, angles 86 to 93°]", "Ba2": "3 N at 2.76 Å and 3 Cl at 3.32 Å [BaN₃Cl₃ octahedron, angles 74 to 95°]", "N1, N2 and N3": "6 Ba at 2.76 Å", "Cl": "6 Ba at 3.32 Å", "F1 and F2": "6 Ba at 2.94 Å"}, "shortest_distances_of_other_pairs_Å": {"Ba–Ba": 3.79}, "lowest_mixture_of_other_formulas": [{"formula": "Ba2NF", "space_group": "R-3m", "share_of_atoms": 0.8, "formation_energy_eV_per_atom": -1.965, "structure_is_from": "the Materials Project"}, {"formula": "Ba2NCl", "space_group": "R-3m", "share_of_atoms": 0.2, "formation_energy_eV_per_atom": -1.594, "structure_is_from": "the Materials Project"}], "energy_above_that_mixture_meV_per_atom": 1}, "structure": {"cell": {"a": 4.016, "c": 102.478}, "sites": [["Ba", "6c", 0, 0, 0.0498], ["Ba", "6c", 0, 0, 0.1435], ["Ba", "6c", 0, 0, 0.2543], ["Ba", "6c", 0, 0, 0.348], ["Ba", "6c", 0, 0, 0.4476], ["N", "3a", 0, 0, 0], ["N", "6c", 0, 0, 0.2044], ["N", "6c", 0, 0, 0.3978], ["Cl", "3b", 0, 0, 0.5], ["F", "6c", 0, 0, 0.0967], ["F", "6c", 0, 0, 0.3011]], "relaxed_in": "r²SCAN", "before_relaxation": {"source": "a guess, made by putting other elements into another crystal's structure, and relaxing or resizing it with learned potentials", "space_group": "R-3m", "cell": {"a": 4.016, "c": 103.326}, "sites": [["Ba", "6c", 0, 0, 0.0503], ["Ba", "6c", 0, 0, 0.1438], ["Ba", "6c", 0, 0, 0.2542], ["Ba", "6c", 0, 0, 0.3478], ["Ba", "6c", 0, 0, 0.4483], ["N", "3a", 0, 0, 0], ["N", "6c", 0, 0, 0.2038], ["N", "6c", 0, 0, 0.3981], ["Cl", "3b", 0, 0, 0.5], ["F", "6c", 0, 0, 0.0971], ["F", "6c", 0, 0, 0.301]]}}, "notes_on_the_results": {"notes": ["Through their 3 N and 3 F, Ba1 and Ba3 to Ba5 each share edges with 12 Ba, and corners with 6 Ba (Ba–N/F–Ba 180°). Through its 3 N and 3 Cl, Ba2 shares edges with 12 Ba, and corners with 6 Ba (Ba–N/Cl–Ba 180°).", "The relaxed crystal is itself among the listed phases, one built by analogy with a form of Ba₁₀N₅Br₄Cl.", "No moments survive from a start with parallel spins.", "The band gap is direct, at the zone-boundary point k = (0, 0.5, 1). Here k is in the reciprocal axes of the conventional cell."]}, "run_times": {"relaxation_and_ground_state": ["The learned potential PET-MAD, first guess at the structure, which DFT may not use (20 atoms): 10 s on 4 vCPUs (AMD EPYC).", "r²SCAN single point, 2 runs (20 atoms): 29 s (49 k-points, spin-polarised) and 33 s (100 k-points) on 4 vCPUs (Intel Xeon).", "r²SCAN relaxation (20 atoms, 49 k-points, 5 steps): 14 s on 16 vCPUs (Intel Xeon).", "r²SCAN single point with band energies (20 atoms, 49 k-points, bands at 19 k-points): 8 s on 16 vCPUs (Intel Xeon).", "r²SCAN single point with band energies (20 atoms, 49 k-points, bands at 10 k-points): 27 s on 4 vCPUs (Intel Xeon).", "Together these used 12 vCPU-minutes."]}}